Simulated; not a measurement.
{"formula": "La2NiGa", "space_group": "P2_1/m", "property": "Bader charges", "method": {"name": "r²SCAN, with Bader's analysis of the density", "program": "our DFT code", "known_error": "In our tests on over 100 crystals, our DFT code's and VASP's mean charges of an element differed by 0.01 e in the median, and by about 0.3 e at most, in perchlorates, where our DFT code's match a calculation with all the electrons."}, "notes": ["A Bader charge is not an oxidation state: in a salt it's usually smaller, and in an alloy it also counts how the atoms share the space.", "Our own script averages the atoms' charges, and gives any maximum of the density on a bond between two like atoms of a non-metal or metalloid to those atoms.", "Electrons between the atoms, as in an electride, count as an atom's unless the density has a maximum there."], "caution": "The crystal's structure or ground state is in some doubt; see the notes after the results.", "values": {"mean_charges_e": {"La": 1.12, "Ni": -1.15, "Ga": -1.08}, "mean_basin_volumes_Å3": {"La": 26.4, "Ni": 22.8, "Ga": 26.6}}, "structure": {"cell": {"a": 6.106, "b": 4.547, "c": 7.953, "beta": 112.17}, "sites": [["La", "2e", 0.1868, 0.25, 0.4348], ["La", "2e", 0.7401, 0.25, 0.9425], ["Ni", "2e", 0.2307, 0.25, 0.7776], ["Ga", "2e", 0.6125, 0.25, 0.2766]], "relaxed_in": "r²SCAN", "starting_structure": "a guess, made by putting other elements into a known structure and scaling its cell"}, "ground_state": {"method": "r²SCAN", "program": "our DFT code", "energy_above_hull_meV_per_atom": 52, "magnetic_order": "none"}, "notes_on_the_results": {"notes": ["The remaining notes are on the crystal's structure and ground state.", "The crystal's relaxation moved far from the starting structure.", "Started from a learned potential's guess instead, DFT relaxes the crystal into another form, with space group P2_1/m and 25.31 Å³ per atom, which is 5 meV per atom lower.", "Another structure of this formula, one from Alexandria in space group P2_1/m too but with its atoms arranged differently, lies 38 meV per atom below the crystal."]}, "run_times": {"this_property": ["Our DFT code, r²SCAN single point with Bader charges (8 atoms, 420 k-points): 9 s on 16 vCPUs (AMD EPYC)."]}}